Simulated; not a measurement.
{"formula": "Ir2HfGa", "space_group": "P4/mmm", "property": "optical response and colour of a metal", "method": {"name": "r²SCAN", "program": "dft", "known_error": "In our tests on 21 metals, its reflectance near 633 nm missed the measured one by 4 percentage points in the median, but by 19 to 28 in copper, TiN and AuAl₂, and in an earlier test by 38 in VN."}, "notes": ["The spectrum is that of independent particles, without local fields or spin–orbit coupling. The free electrons' damping isn't calculated, but taken as 0.1 eV. The transitions between bands are smeared by 0.1 eV, and their lifetimes, which would smooth peaks and dips, are left out.", "A reflectance is a flat surface's at normal incidence, and the colour is that of its mirror reflection in daylight. They and ε are means over polarisations. The film is free-standing and has that mean ε, and the sunlight is AM1.5G. The sphere is far smaller than the wavelength, and a value for a range is a mean over photon energy. The dip is the lowest clear local minimum from 390 to 750 nm, and its place is only rough.", "The lowest plasmon is taken as the first energy at which ε₁ rises through zero with an ε₂ under 2, or under 5 if that zero is sharp. The strongest peak of energy loss can lie far higher. Over 8 eV ε₁ often grazes zero, so the plasmon can be many eV wide, and another zero could have counted. Its energy hasn't been tested against measurement."], "caution": "The crystal's structure or ground state is in some doubt; see the notes after the results.", "values": {"unscreened_plasma_energy_of_free_electrons_eV": 5.04, "least_unscreened_plasma_energy_over_polarisations_eV": 2.81, "polarisation_of_plasmon_and_onset": "along c", "lowest_plasmon_eV": 18.08, "interband_onset_eV": null, "reflectance_percent": {"450 nm": 47, "550 nm": 44, "633 nm": 46, "650 nm": 46}, "permittivity_at_633_nm": {"ε1": 7.5, "ε2": 14}, "dip_in_reflectance": {"wavelength_nm": 490, "reflectance_percent": 42}, "interband_ε2": {"0.5 eV": 10, "0.75 eV": 9.5, "1 eV": 10, "1.25 eV": 13, "1.5 eV": 21, "2 eV": 13, "3 eV": 22, "5 eV": 14}, "colour_CIELAB": {"L*": 72, "a*": 3, "b*": -3, "C*": 4}, "sunlight_absorbed_by_an_opaque_piece_percent": 48, "daylight_through_a_10_nm_film_percent": 31, "width_of_hyperbolic_range_eV": 0.69, "absorption_of_a_small_sphere_in_water_um2_per_um3": {"400 to 700 nm": 9.8, "700 to 1350 nm": 4.5}, "mean_interband_ε2_from_800_to_2500_nm": 13}, "structure": {"cell": {"a": 4.184, "c": 3.563}, "sites": [["Ir", "2e", 0, 0.5, 0.5], ["Hf", "1a", 0, 0, 0], ["Ga", "1c", 0.5, 0.5, 0]], "relaxed_in": "r²SCAN", "starting_structure": "a calculated one from the Open Quantum Materials Database"}, "ground_state": {"method": "r²SCAN", "program": "dft", "energy_above_hull_meV_per_atom": 63, "magnetic_order": "none"}, "notes_on_the_results": {"notes": ["The free electrons' plasma energy is 5.04 eV (2.8 across c and 7.8 along c). The plasmon is given for light polarised along c, where the crystal conducts best. That polarisation's ε₁ first rises through zero at 2.28 eV, but with an ε₂ of 11 that is too damped to count as a plasmon. The lowest zero that is sharp, or has little loss, is the plasmon at 18.08 eV.", "Up to 8 eV, the mean ε₂ of the transitions between bands has local peaks of 22 at 1.5 eV and 21 at 3.0 eV. For light polarised along c, the ε₂ of the transitions between bands is already over 1 at 0.3 eV, the lowest energy that is looked at, so no onset is given. A clear window, in which it stays under 1 just above the plasmon, is looked for only where the plasmon lies under 5 eV.", "At 633 nm, by axis, ε is 12 + 14i across c and −2.3 + 14i along c. Depending on the polarisation, it reflects 43% across c and 51% along c, a contrast of 8 points.", "Between 0.5 and 5 eV, a small sphere of it in water absorbs with its most prominent peak at 2.36 eV, where its cross-section for each volume is 11 μm² per μm³ and ε is 1.1 + 10i for the polarisation that absorbs most. By 5 eV that cross-section has risen further, to 33. The sphere's plasmon needs ε₁ near −3.5 and a small ε₂.", "From 0.68 eV to 1.37 eV the crystal is hyperbolic: ε₁ is negative for one polarisation and positive for another, and in both larger in size than ε₂. The loss matters least at 1.01 eV, where ε is 21 + 12i across c and −44 + 14i along c. Its lower end is set by the positive ε₁, and just beyond it ε is 11 + 11i across c. Its upper end is set by the positive ε₁, and just beyond it ε is 26 + 26i across c.", "The remaining notes are on the crystal's structure and ground state.", "The crystal lies 63 meV per atom above another structure of this formula, one from OQMD in space group I4/mmm."]}, "run_times": {"this_property": ["r²SCAN single point with independent-particle optics (4 atoms, 972 k-points, 73 bands, k·p interpolation between the k-points): 70 s on 4 vCPUs (Intel Xeon)."]}}